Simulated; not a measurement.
{"formula": "Ca2ThSi8O20", "space_group": "I422", "property": "point defect", "of": {"defect": "P on Si's site"}, "method": {"name": "r²SCAN supercell at one k-point, searched from several starting structures in PBEsol, corrected for its size, and set against HSE06's band edges", "program": "VASP 6.6.1, with our DFT code for the band edges and the permittivity, and pydefect 0.10.1 for the correction"}, "notes": ["Charges from +1 to −1 were calculated, in a supercell of 124 atoms whose images lie 10.6 Å apart. There, at one mean-value k-point, away from Γ, VASP relaxed twelve defect structures with PBEsol, and then, with r²SCAN, the best at each charge that the defect held. A relaxation stops, often at its first step in the second functional, once it is predicted to gain under 4 meV more in the first or 8 meV in the second, and that gain is counted. One that runs out of steps may have up to 50 meV left. The size correction (after Kumagai and Oba) uses a static permittivity of 6.1 to 7.1 by axis.", "The remaining notes are on the crystal's structure and ground state.", "The gap in r²SCAN is typically 20 to 30% too narrow, by our tests."], "caution": "Some of these results are doubtful; see the notes after them.", "values": {"host_band_gap_eV": 6.79, "stable_charges": [1, -1], "transition_levels": [{"charges": "+1/-1", "above_valence_band_eV": 5.06, "below_conduction_band_eV": 1.74}], "formation_energy_with_fermi_level_at_valence_band_top_eV": {"+1": -2.66, "0": 2.99, "-1": 7.45}, "formation_energy_with_fermi_level_in_mid_gap_eV": 0.74, "growth_for_these_energies": {"favours_the_defect": "most", "chemical_potentials_from_elements_at_0_K_eV": {"P": 0.0, "Si": -1.55}, "in_equilibrium_with": ["elemental P", "solid SiO₂ from the Materials Project", "solid ThSiO₄ from the Materials Project", "solid Ca₃(PO₄)₂ from the Materials Project"]}}, "structure": {"cell": {"a": 7.478, "c": 15.041}, "sites": [["Ca", "4c", 0, 0.5, 0], ["Th", "2a", 0, 0, 0], ["Si", "16k", 0.1674, 0.2479, 0.6474], ["O", "8j", 0.2037, 0.7037, 0.25], ["O", "16k", 0.0485, 0.2463, 0.3733], ["O", "16k", 0.106, 0.2569, 0.9193]], "relaxed_in": "r²SCAN", "starting_structure": "a measured one from the Crystallography Open Database"}, "ground_state": {"method": "r²SCAN", "program": "our DFT code", "energy_above_hull_meV_per_atom": 0, "magnetic_order": "none"}, "notes_on_the_results": {"notes": ["Aligned by the mean electrostatic potential, HSE06's valence-band top lies 0.83 eV below r²SCAN's, and its conduction-band bottom 0.35 eV above r²SCAN's, whose gap is 5.60 eV with the supercell's settings. These values leave out spin–orbit coupling, which hardly changes the ground state's gap. Unless it is said below, a deep level stays put while those edges move, so its depth changes by that edge's shift.", "The level (+1/−1) takes more than one electron at once (negative U), and there the charge 0 lies 0.59 eV higher.", "At a charge of +1, it has 4 O at 1.50 to 1.55 Å, where Si had 4 O at 1.59 to 1.64 Å. At a charge of −1, it has 3 O at 1.58 to 1.71 Å, where Si had 4 O at 1.59 to 1.64 Å (of which 1 O is now 2.38 Å away), and lies 0.4 Å off the site, and 2 O atoms have moved 0.8 to 0.9 Å off their sites.", "O₂ is taken as no richer than at 1000 K and 1 bar, and all else is at 0 K. With the Fermi level less than 2.66 eV above the valence-band top its energy is below zero, so it would form until it had pushed the Fermi level back.", "Only the nearest neighbours are listed, so longer bonds may be left out. HSE06 often makes so wide a gap too narrow, by a few tenths of an eV or, in the widest, by over 2 eV, so levels may lie further from one edge or both than is given, and one just inside the true gap may be missed. The edges' error also passes into the formation energies of charged states, and of those with a shallow or localised carrier."], "on_the_method": {"known_error": "Twenty donors' levels were 0.15 eV from measured ones on average, but the seven deeper than 0.1 eV were 0.4 off and the worst 1.4; formation energies were 0.5 eV off for Schottky and Frenkel pairs, nearly all in halides, and a like calculation of neutral oxygen vacancies was 0.8 eV off."}}, "run_times": {"this_property": ["Our DFT code, r²SCAN single point (31 atoms, 3×3×3 k-mesh): 19 s on 4 vCPUs (AMD EPYC).", "Our DFT code, HSE06 single point (31 atoms, 16 k-points): 49 s on 16 vCPUs (AMD EPYC).", "Our DFT code, r²SCAN single point with band energies (31 atoms, 75 k-points, bands at 4 k-points): 32 s on 4 vCPUs (AMD EPYC).", "Our DFT code, r²SCAN DFPT Γ-point phonons, permittivity and Born charges with their ground state (31 atoms, 3×3×3 k-mesh, further k-points of its own for the field's response): 73 s on 16 vCPUs (AMD EPYC).", "pydefect, finite-size charge corrections, 11 runs: 2 to 4 s each on 4 vCPUs, summing to 33 s.", "Its runs, timed or not, include those on the perfect crystal, and any on an element, but not those behind its hull of competing phases."]}}